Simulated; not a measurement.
{"formula": "CsAgMnTe2", "space_group": "Cmme", "property": "band gap", "method": {"name": "HSE06, without phonons or spin–orbit coupling, but for the values that name the coupling", "program": "dft", "known_error": "In our tests on eight chalcogenides of divalent manganese, HSE06 missed the measured gap by 0.3 eV on average, and was about 1 eV too narrow in the one oxide."}, "notes": ["Whether the gap is direct is judged in the zone of the magnetic cell, which is twice as large as the crystal's primitive cell and folds its bands.", "Excitations within a partly filled d shell can absorb light far below this gap.", "That is with the moments along c, and is only an estimate, since a magnet's band edges may be other states in the two methods.", "The remaining notes are on the crystal's structure and ground state.", "r²SCAN+rVV10 can choose the wrong magnetic order, or give one to a crystal that really has none."], "values": {"band_gap_eV": 2.59, "gap_type": "indirect", "least_direct_gap_eV": 2.77, "band_gap_with_spin_orbit_eV": 2.56}, "structure": {"cell": {"a": 6.377, "b": 15.458, "c": 6.828}, "sites": [["Cs", "4g", 0, 0.25, 0.2238], ["Ag", "4c", 0, 0, 0], ["Mn", "4b", 0.25, 0, 0.5], ["Te", "8m", 0, 0.111, 0.7074]], "relaxed_in": "r²SCAN+rVV10", "starting_structure": "a calculated one from the Alexandria database"}, "ground_state": {"method": "r²SCAN+rVV10", "program": "dft", "energy_above_hull_meV_per_atom": 62, "band_gap_eV": 1.96, "band_gap_with_spin_orbit_eV": 1.93, "magnetic_order": "antiferromagnetic"}, "notes_on_the_results": {"notes": ["The gap with spin–orbit coupling is HSE06's, less the 0.03 eV that the coupling takes from the gap in r²SCAN+rVV10 on this structure.", "The remaining notes are on the crystal's structure and ground state.", "The crystal lies 62 meV per atom above another structure of this formula, one from our own calculations in space group Imma."]}, "run_times": {"this_property": ["HSE06 single point with band energies (20 atoms, 12 k-points, bands at 4 k-points, spin-polarised): 95 s on 32 vCPUs (Intel Xeon)."]}}